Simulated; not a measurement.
{"formula": "ZnO2", "space_group": "Pa-3", "property": "self-trapping of a carrier as a small polaron", "of": {"carrier": "electron"}, "method": {"name": "r²SCAN supercell at one k-point, searched from several distortions in PBEsol, with the carrier's self-interaction avoided by taking its energy from an orbital of the distorted, neutral cell and its forces from a run with a twentieth of it, and corrected for the cell's size", "program": "VASP 6.6.1, with our DFT code for the permittivities, and pydefect 0.10.1 for the correction", "known_error": "In 34 cases in oxides and halides, of which only three were free holes, it agreed with measurement on whether a carrier traps itself."}, "notes": ["The remaining notes are on the crystal's structure and ground state.", "The gap in r²SCAN is typically 20 to 30% too narrow, by our tests."], "caution": "The crystal's structure or ground state is in some doubt; see the notes after the results.", "values": {"trapping_energy_eV": null}, "structure": {"cell": {"a": 4.873}, "sites": [["Zn", "4a", 0, 0, 0], ["O", "8c", 0.4122, 0.4122, 0.4122]], "relaxed_in": "r²SCAN", "starting_structure": "a calculated one from the Materials Project"}, "ground_state": {"method": "r²SCAN", "program": "our DFT code", "energy_above_hull_meV_per_atom": 213, "magnetic_order": "none"}, "notes_on_the_results": {"notes": ["The supercell has 96 atoms, and its images lie 9.7 Å apart. In that cell, at one mean-value k-point, away from Γ, VASP relaxed two starting distortions with PBEsol, and then with r²SCAN the two lowest that stayed localised. In r²SCAN, at that k-point, the undistorted cell's lowest empty orbital is 77% on O and 23% on Zn, counting only what lies within spheres about the atoms, which would miss much of it if it is s-like. The electron's level is the energy of the lowest empty orbital of the distorted, neutral cell.", "Self-trapping energy: not settled, since from one starting structure its level reached the other band edge, which a semilocal gap puts too near, and the method can't follow it there. Another starting structure left the electron on a bonded pair of O that were 1.49 Å apart, where it gains 2.22 eV over a free one at the conduction-band bottom, so by this method the trapping energy is at least that.", "In that state its level lies 3.37 eV below the conduction-band bottom. These numbers, and the structure below, are only for information and may be wrong.", "The carrier is shared by two O that were already bonded, and hold 40% of its orbital each. Their bond lengthens from 1.49 to 1.85 Å. The first O's 3 bonds to Zn, of 2.10 Å, shorten by 0.09 Å.", "These energies already include pydefect's correction for the cell's small size, mostly for the ions' polarisation beyond it. It lowers the electron's energy by 0.26 eV and deepens its level by 0.52 eV, but those parts depend on the supercell. The correction uses a high-frequency permittivity of 3.8, and a static permittivity of 9.9.", "The remaining notes are on the crystal's structure and ground state.", "Learned potentials relaxed some other structures of this formula and put them higher, and DFT didn't calculate them, so one may still be lower."]}, "run_times": {"this_property": ["Our DFT code, r²SCAN single point (12 atoms, 5×5×5 k-mesh): 4 s on 4 vCPUs (AMD EPYC).", "Our DFT code, r²SCAN DFPT Γ-point phonons, permittivity and Born charges with their ground state (12 atoms, 5×5×5 k-mesh, further k-points of its own for the field's response): 15 s on 16 vCPUs (AMD EPYC).", "pydefect, finite-size charge corrections, 4 runs: 4 to 6 s each on 4 vCPUs (AMD EPYC), summing to 20 s."]}}